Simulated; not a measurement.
{"formula": "La4Cu3Sb8", "space_group": "P-4m2", "property": "Mössbauer parameters", "of": {"nucleus": "121Sb"}, "method": {"name": "r²SCAN+rVV10", "program": "dft", "known_error": "In our tests its isomer shifts missed 16 measured ones by 0.5 mm/s on average, and its quadrupole couplings missed 83 measured ones of various elements, three of them Sb's, by 10% in the median."}, "notes": ["The parameters are for atoms at rest. Velocities are for the γ ray of 37.13 keV. The coupling is eQVzz, for the ground level's tabulated quadrupole moment Q of −543 mb (Stone, IAEA, INDC(NDS)-0833, 2021). A site's number counts its element's sites in the structure's order.", "The isomer shift is against InSb, from the density at the nucleus by a straight line that is fitted to the measured shifts of 16 sites. In our tests that line put InSb itself at +0.47 mm/s, and not at zero. How well it ranks similar crystals hasn't been tested.", "Spin–orbit coupling is left out, which can move the gradients at and beside Sb. In our tests it moved some heavy elements' by next to nothing, and Bi's in Bi₂Se₃ by over half."], "caution": "Some of these results are doubtful; see the notes after them.", "structure": {"cell": {"a": 4.386, "c": 20.33}, "sites": [["La", "2g", 0, 0.5, 0.1266], ["La", "2g", 0, 0.5, 0.6158], ["Cu", "1a", 0, 0, 0], ["Cu", "1b", 0.5, 0.5, 0], ["Cu", "1c", 0.5, 0.5, 0.5], ["Sb", "2e", 0, 0, 0.2544], ["Sb", "2f", 0.5, 0.5, 0.2552], ["Sb", "2g", 0, 0.5, 0.4356], ["Sb", "2g", 0, 0.5, 0.9264]], "relaxed_in": "r²SCAN+rVV10", "starting_structure": "a calculated one from the Alexandria database"}, "values": {"sites": {"Sb1": {"isomer_shift_mm_per_s": -1.09, "quadrupole_coupling_mm_per_s": 18.69, "Vzz_1e21_V_per_m2": -42.6, "asymmetry": 0.0, "Vzz_axis": "along c"}, "Sb2": {"isomer_shift_mm_per_s": -1.18, "quadrupole_coupling_mm_per_s": 18.63, "Vzz_1e21_V_per_m2": -42.5, "asymmetry": 0.0, "Vzz_axis": "along c"}, "Sb3": {"isomer_shift_mm_per_s": 0.89, "quadrupole_coupling_mm_per_s": -5.89, "Vzz_1e21_V_per_m2": 13.4, "asymmetry": 0.77, "Vzz_axis": "along c"}, "Sb4": {"isomer_shift_mm_per_s": 1.38, "quadrupole_coupling_mm_per_s": -1.47, "Vzz_1e21_V_per_m2": 3.34, "asymmetry": 0.04, "Vzz_axis": "along c"}}, "mean_isomer_shift_mm_per_s": 0.0}, "ground_state": {"method": "r²SCAN+rVV10", "program": "dft", "energy_above_hull_meV_per_atom": 3, "magnetic_order": "none"}, "notes_on_the_results": {"notes": ["At Sb4, a coarser mesh of k-points changes the quadrupole coupling by 0.35 mm/s.", "By Löwdin's projections, Sb1's valence shell holds 1.67 s and 3.38 p electrons, of which the p orbital along the axis of Vzz holds 1.40 electrons, and the two across it 0.99 each on average; Sb2's valence shell holds 1.67 s and 3.37 p electrons, of which the p orbital along the axis of Vzz holds 1.40 electrons, and the two across it 0.99 each on average; Sb3's valence shell holds 1.58 s and 3.77 p electrons, of which the p orbital along the axis of Vzz holds 1.20 electrons, and the two across it 1.28 each on average. These counts move charge from anions to cations, so they compare only between sites with like neighbours, and to about 0.03 electron. In our tests such counts followed large changes of a gradient, but not always those of about 10%. In a few test crystals an s electron was worth about −19 mm/s of shift, and a p electron +1."]}, "run_times": {"this_property": ["r²SCAN+rVV10 single point with electric field gradients, 2 runs (15 atoms): 32 s (484 k-points) and 45 s (256 k-points) on 16 vCPUs.", "r²SCAN+rVV10 single point (15 atoms, 256 k-points): 36 s on 16 vCPUs (Intel Xeon).", "Together these used 30 vCPU-minutes."]}}